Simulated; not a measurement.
{"material": "Zn(0001) on Na₂O(110) (antifluorite structure)", "family": "metal films on ceramics with which they would react", "design": {"metal": "Zn(0001)", "substrate": "Na2O(110)"}, "interface": "Zn(0001) on Na₂O(110) (antifluorite structure)", "metal_structure": "hcp", "model": "A clean film on a clean face, at 0 K. It is strained to a common cell with at least six of its atoms to a layer, and never to a smaller one or a multiple of that, even where the two lattices match, so it usually meets the face at many different sites. The work of adhesion is the work to part them, or twice the metal's surface energy if that is less. The contact angle follows from it by the Young–Dupré equation.", "method": "r²SCAN+rVV10 with PAW at 450 eV, in the DFT code. The learned potential PET-MAD searched for the face's reconstruction and the film's placing, and DFT relaxed the lowest that it found, with the ceramic's lower half held and the film's outer layers rigid. There is no dipole correction. Each material's crystal and surface energy, and an insulator's band edges, were calculated once beforehand, and aren't among this design's timed runs.", "check_against_measurements": {"summary": "This method failed its check. On 45 pairs that would react, changes in the work of adhesion were 1.3 J/m² from those of liquid drops, mostly read at second hand, where 0.45 was allowed and predicting none gives 0.94. Under half of the large changes had the right sign. The drops' works were divided by 0.78, for temperature. A real drop lies on the products of its reaction, while this film lies on the unreacted crystal. The angle was not scored, and the height and any barrier are unchecked.", "properties": {}}, "warnings": ["A barrier below about 1 eV may be no barrier at all, since r²SCAN's Fermi level stops near its own conduction edge, which lies up to 0.8 eV below HSE06's."], "caution": "Some of these results are doubtful; see the notes after them.", "work_of_adhesion_J_per_m2": 1.06, "work_to_part_J_per_m2": 1.06, "work_to_part_before_sides_relax_J_per_m2": 1.76, "work_to_part_by_PET_MAD_J_per_m2": 1.09, "given_back_as_sides_relax_J_per_m2": {"film": 0.64, "ceramic": 0.07}, "contact_angle_degrees": 34, "metal_surface_energy_J_per_m2": 0.58, "ceramic_surface_energy_mean_of_both_faces_J_per_m2": 0.77, "first_layer_above_highest_ceramic_atom_angstrom": 2.51, "first_layer_to_nearest_ceramic_atom": {"Zn–Na": {"least_angstrom": 2.83, "mean_angstrom": 3.03, "film_atoms": 11, "film_atoms_near_the_least": 9, "near_means_within_angstrom": 0.35}, "Zn–O": {"least_angstrom": 1.96, "mean_angstrom": 3.31, "film_atoms": 11, "film_atoms_near_the_least": 3, "near_means_within_angstrom": 0.35}}, "in_the_top_angstrom_of_a_cell_of_the_bare_face": "2 Na and 1 O", "area_angstrom2": 63.7, "film_principal_strains": [0.0198, -0.0436], "angle_as_laid_between_film_shortest_in_plane_bond_and_face_shortest_repeat_degrees": 11.4, "k_mesh": [4, 3, 1], "electron_barrier_with_HSE06_edges_eV": 0.52, "ceramic_HSE06_gap_on_its_mesh_eV": 3.55, "barrier_range_over_the_middle_atoms_eV": 0.25, "barrier_definition": "The bulk's HSE06 conduction edge, lined up on the electrostatic potential at the slab's middle atoms, less the slab's r²SCAN+rVV10 Fermi level. The range is the span of those atoms' line-ups. That span is between single sites of a thin, relaxed slab, and isn't the mean's error. In 173 test designs the innermost atoms alone moved the mean by at most about 0.25 eV.", "bulk_HSE06_and_r2SCAN_edges_seconds_on_16_CPUs": 11, "crystals": ["Na₂O is indexed in Fm-3m, with a = 5.478 Å, as DFT relaxed it. It started from the Crystallography Open Database's entry 1010876, which PET-MAD relaxed first."], "structure_relaxed_by_PET_MAD": {"cell_angstrom": [[3.873, 5.478, 0.0], [-7.747, 5.478, 0.0], [0.0, 0.0, 28.865]], "elements": ["Na", "Na", "Na", "Na", "Na", "Na", "O", "O", "O", "Na", "Na", "Na", "O", "O", "O", "Na", "Na", "Na", "Na", "Na", "Na", "Na", "Na", "Na", "O", "O", "O", "Na", "Na", "Na", "Na", "Na", "Na", "O", "O", "O", "Na", "Na", "Na", "Na", "Na", "Na", "O", "O", "O", "Zn", "Zn", "Zn", "Zn", "Zn", "Zn", "Zn", "Zn", "Zn", "Zn", "Zn", "Zn", "Zn", "Zn", "Zn", "Zn", "Zn", "Zn", "Zn", "Zn", "Zn", "Zn", "Zn", "Zn", "Zn", "Zn", "Zn", "Zn", "Zn", "Zn", "Zn", "Zn", "Zn", "Zn", "Zn", "Zn", "Zn", "Zn", "Zn", "Zn", "Zn", "Zn", "Zn", "Zn"], "positions_angstrom": [[-5.808, 4.205, 5.503], [1.939, 4.205, 5.503], [-1.935, 4.205, 5.503], [-1.938, 6.732, 5.5], [-5.811, 6.732, 5.5], [1.936, 6.732, 5.5], [-3.873, 5.47, 5.656], [-3.873, 10.947, 5.656], [-0.0, 5.47, 5.656], [-3.874, 6.842, 7.475], [-0.0, 1.364, 7.475], [-0.0, 6.842, 7.475], [-1.938, 8.212, 7.404], [-5.812, 8.212, 7.404], [-1.938, 2.734, 7.404], [-3.871, 9.575, 7.477], [0.003, 4.097, 7.477], [-3.871, 4.097, 7.477], [-1.937, 9.586, 9.41], [1.937, 4.108, 9.41], [-1.937, 4.108, 9.41], [-1.937, 6.847, 9.41], [-5.81, 6.847, 9.41], [-1.937, 1.37, 9.41], [-3.873, 5.478, 9.41], [0.0, 0.0, 9.41], [-0.0, 5.478, 9.41], [-3.87, 6.875, 11.318], [-0.02, 1.37, 11.321], [0.016, 6.839, 11.304], [-3.846, 9.571, 11.322], [-0.021, 4.073, 11.317], [-3.874, 4.11, 11.313], [-1.914, 8.228, 11.418], [1.931, 2.73, 11.398], [-1.952, 2.721, 11.428], [-5.769, 4.13, 13.383], [1.954, 4.09, 13.254], [-1.986, 4.095, 13.35], [-1.853, 6.83, 13.275], [-5.861, 6.857, 13.324], [1.894, 6.82, 13.358], [-3.857, 5.527, 13.154], [-3.895, 10.947, 13.205], [0.005, 5.404, 13.189], [-3.968, 10.9, 15.13], [-3.562, 8.316, 15.932], [0.053, 11.292, 15.066], [-4.257, 13.47, 16.086], [-5.869, 9.263, 16.26], [-1.976, 12.065, 16.377], [-6.095, 15.306, 16.383], [-6.801, 12.832, 16.277], [-3.812, 16.149, 15.136], [-8.862, 14.944, 16.379], [-9.329, 12.332, 16.258], [-3.124, 12.856, 18.63], [-3.869, 10.436, 17.69], [-0.682, 13.378, 18.485], [-4.812, 14.852, 18.648], [-5.539, 12.365, 18.612], [-6.212, 9.929, 18.768], [-6.637, 16.869, 18.578], [-7.354, 14.383, 18.594], [-7.998, 11.843, 18.536], [-1.423, 10.86, 18.709], [-9.865, 13.863, 18.572], [-2.731, 11.394, 20.994], [-3.436, 8.904, 20.994], [-0.266, 11.892, 20.994], [-4.492, 13.386, 20.994], [-5.196, 10.896, 20.994], [-2.027, 13.884, 20.994], [-6.253, 15.378, 20.994], [-6.957, 12.888, 20.994], [-3.788, 15.876, 20.994], [-8.718, 14.88, 20.994], [-9.422, 12.39, 20.994], [-3.083, 12.888, 23.365], [-3.788, 10.398, 23.365], [-0.618, 13.386, 23.365], [-4.844, 14.88, 23.365], [-5.548, 12.39, 23.365], [-6.253, 9.9, 23.365], [-6.605, 16.872, 23.365], [-7.309, 14.382, 23.365], [-8.013, 11.892, 23.365], [-1.323, 10.896, 23.365], [-9.774, 13.884, 23.365]]}, "structure_relaxed_by_DFT": {"cell_angstrom": [[3.873, 5.478, 0.0], [-7.747, 5.478, 0.0], [0.0, 0.0, 28.865]], "elements": ["Na", "Na", "Na", "Na", "Na", "Na", "O", "O", "O", "Na", "Na", "Na", "O", "O", "O", "Na", "Na", "Na", "Na", "Na", "Na", "Na", "Na", "Na", "O", "O", "O", "Na", "Na", "Na", "Na", "Na", "Na", "O", "O", "O", "Na", "Na", "Na", "Na", "Na", "Na", "O", "O", "O", "Zn", "Zn", "Zn", "Zn", "Zn", "Zn", "Zn", "Zn", "Zn", "Zn", "Zn", "Zn", "Zn", "Zn", "Zn", "Zn", "Zn", "Zn", "Zn", "Zn", "Zn", "Zn", "Zn", "Zn", "Zn", "Zn", "Zn", "Zn", "Zn", "Zn", "Zn", "Zn", "Zn", "Zn", "Zn", "Zn", "Zn", "Zn", "Zn", "Zn", "Zn", "Zn", "Zn", "Zn"], "positions_angstrom": [[-5.808, 4.205, 5.503], [1.939, 4.205, 5.503], [-1.935, 4.205, 5.503], [-1.938, 6.732, 5.5], [-5.811, 6.732, 5.5], [1.936, 6.732, 5.5], [-3.873, 5.47, 5.656], [-3.873, 10.947, 5.656], [0.0, 5.47, 5.656], [-3.874, 6.842, 7.475], [-0.0, 1.364, 7.475], [-0.0, 6.842, 7.475], [-1.938, 8.212, 7.404], [-5.812, 8.212, 7.404], [-1.938, 2.734, 7.404], [-3.871, 9.575, 7.477], [0.003, 4.097, 7.477], [-3.871, 4.097, 7.477], [-1.937, 9.586, 9.41], [1.937, 4.108, 9.41], [-1.937, 4.108, 9.41], [-1.937, 6.847, 9.41], [-5.81, 6.847, 9.41], [-1.937, 1.37, 9.41], [-3.873, 5.478, 9.41], [0.0, 0.0, 9.41], [0.0, 5.478, 9.41], [-3.874, 6.888, 11.349], [-0.026, 1.368, 11.358], [0.012, 6.835, 11.33], [-3.846, 9.574, 11.355], [-0.032, 4.068, 11.336], [-3.884, 4.121, 11.346], [-1.914, 8.235, 11.402], [1.923, 2.731, 11.378], [-1.964, 2.724, 11.407], [-5.792, 4.167, 13.431], [1.944, 4.105, 13.266], [-2.002, 4.114, 13.369], [-1.83, 6.846, 13.318], [-5.882, 6.87, 13.38], [1.876, 6.814, 13.396], [-3.863, 5.555, 13.156], [-3.911, 10.948, 13.215], [-0.008, 5.397, 13.173], [-4.018, 10.915, 15.181], [-3.519, 8.346, 15.997], [0.075, 11.33, 15.088], [-4.264, 13.451, 16.077], [-5.856, 9.214, 16.231], [-1.992, 12.024, 16.368], [-6.104, 15.292, 16.336], [-6.765, 12.788, 16.26], [-3.831, 16.115, 15.165], [-8.783, 14.914, 16.343], [-9.292, 12.315, 16.272], [-3.124, 12.896, 18.567], [-3.848, 10.415, 17.814], [-0.674, 13.376, 18.484], [-4.815, 14.882, 18.578], [-5.533, 12.371, 18.571], [-6.232, 9.943, 18.683], [-6.621, 16.86, 18.552], [-7.329, 14.382, 18.544], [-7.993, 11.874, 18.54], [-1.4, 10.858, 18.65], [-9.85, 13.866, 18.524], [-2.735, 11.404, 20.874], [-3.439, 8.914, 20.874], [-0.27, 11.902, 20.874], [-4.496, 13.396, 20.874], [-5.2, 10.906, 20.874], [-2.03, 13.894, 20.874], [-6.256, 15.388, 20.874], [-6.96, 12.898, 20.874], [-3.791, 15.886, 20.874], [-8.721, 14.89, 20.874], [-9.425, 12.4, 20.874], [-3.087, 12.898, 23.244], [-3.791, 10.408, 23.244], [-0.622, 13.396, 23.244], [-4.848, 14.89, 23.244], [-5.552, 12.4, 23.244], [-6.256, 9.91, 23.244], [-6.608, 16.882, 23.244], [-7.312, 14.392, 23.244], [-8.017, 11.902, 23.244], [-1.326, 10.906, 23.244], [-9.777, 13.894, 23.244]]}, "notes_on_the_results": {"warnings": ["The first layer's atoms have moved sideways against one another by 0.8 Å in rms, so that layer has turned or rearranged under the rest of the film, and the results are for that structure. In PET-MAD this placing takes 1.09 J/m² to part, against a median of 1.09 for all 16.", "The first layer has been pulled out of shape. For 1 of its 11 Zn, the nearest atom of the film's other layers is 3.62 Å away, against 2.78 Å as it was laid. Parting the film just behind that layer wasn't calculated.", "By PET-MAD's energies of known phases, these two would react, by 0.08 eV an atom. This is their contact before any new phase has grown."]}, "run_times": ["search of a film's placings with PET-MAD (89 atoms): 121 s on 16 vCPUs (AMD EPYC).", "r²SCAN+rVV10 relaxation of a slab, 5 runs (44 to 89 atoms): 32 to 346 s each on 16 vCPUs (AMD EPYC, Intel Xeon).", "r²SCAN+rVV10 levels of a slab (89 atoms): 81 s on 16 vCPUs (Intel Xeon)."]}